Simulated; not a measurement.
{"formula": "GdErO2Se", "space_group": "P3m1", "property": "magnetic ground state among collinear orders", "method": {"name": "r²SCAN", "program": "our DFT code", "known_error": "On compounds whose moments are Gd's in our tests, it told rightly whether a magnet has a net moment or is an antiferromagnet in 74 of 88, and gave a net moment to 14 of the 68 antiferromagnets. Its competing phases and elements may have used any of our builds. Put on one zero, their energies agreed within 0.13 meV per atom in nine of ten, but about one magnetic run in fifty ended in another state."}, "notes": ["The moments are spins alone, and a site's is that within a sphere whose radius is about 0.4 of its atom's shortest bond.", "Er is calculated as trivalent, with its 4f electrons held in the core, so their moment and levels are left out. Its PAW file is pslibrary's, regenerated with an added f projector that was set by agreement with VASP.", "The gap in r²SCAN is usually too narrow, but the 4f levels that are left out, above all Pr's and Tb's, can really lie inside a wide gap, and make the real one narrower still.", "The nearest spins form triangles, whose three spins can't all be opposed. So a non-collinear order, which this search leaves out, may be lower."], "caution": "Some of these results are doubtful; see the notes after them.", "structure": {"cell": {"a": 3.835, "c": 6.801}, "sites": [["Gd", "1a", 0, 0, 0], ["Er", "1b", "1/3", "2/3", 0.4184], ["O", "1a", 0, 0, 0.3402], ["O", "1b", "1/3", "2/3", 0.0902], ["Se", "1c", "2/3", "1/3", 0.7052]], "relaxed_in": "r²SCAN", "starting_structure": "a calculated one from the Open Quantum Materials Database"}, "values": {"magnetic_order_without_the_4f_moments_of_Er": "antiferromagnetic", "kind_of_order_is_decided_in_this_method": true, "net_moment_without_the_4f_moments_of_Er_μB_per_formula_unit": 0.0, "site_moments_without_the_4f_moments_of_Er_μB": {"Gd": [6.86, -6.86]}, "list_of_orders": [{"order": "the ground state's order (spins opposed in 2/3 of the Gd–Gd pairs at 3.84 Å, 1/3 at 6.64 Å and none at 6.80 Å)", "energy_meV_per_magnetic_atom": -2.7}, {"order": "spins opposed in 2/3 of the Gd–Gd pairs at 3.84 Å, 1/3 at 6.64 Å and all at 6.80 Å", "energy_meV_per_magnetic_atom": -2.7}, {"order": "spins opposed in 2/3 of the Gd–Gd pairs at 3.84 Å, 2/3 at 6.64 Å and none at 6.80 Å", "energy_meV_per_magnetic_atom": -2.7}, {"order": "spins opposed in 2/3 of the Gd–Gd pairs at 3.84 Å, 2/3 at 6.64 Å and all at 6.80 Å", "energy_meV_per_magnetic_atom": -2.7}, {"order": "parallel spins", "energy_meV_per_magnetic_atom": 0}]}, "ground_state": {"method": "r²SCAN", "program": "our DFT code", "energy_above_hull_meV_per_atom": 7}, "notes_on_the_results": {"notes": ["By their coarse meshes of k-points, the list's energies can be several meV off.", "Spins are opposed in 2/3 of the Gd–Gd pairs at 3.84 Å. The spins form (110) layers 1.9 Å apart, two up and two down.", "This is the lowest state found from six collinear starts. The list's distances and energies, per Gd, are from rougher runs with fewer k-points, on the structure relaxed from parallel spins. With the full k-points, and relaxed only where that promised a gain, this state lies 2.7 meV per Gd below parallel spins. Relaxing this order promised next to no gain, so its structure is the one to which the parallel start relaxed. The list leaves out further states, from 0.0 up."]}}